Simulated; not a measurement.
{"film": "amorphous InGaZnO₄ (cooled at 3 K/ps)", "defect": "none", "method": "Plane-wave PAW DFT in VASP 6.6.1, with the potentials In_d, Ga_d_GW, Zn, O and H, at 450 eV, in a periodic amorphous cell of about 72 metal atoms, made self-consistent at the one k-point (¼, ¼, ¼). Each run begins with a rough one in PBEsol, which in a charged cell gives a BRMIX warning, as it starts from neutral atoms. Every run is a single point at a structure that r²SCAN relaxed in our DFT code, in a cell that a learned potential had quenched. r²SCAN and LAK are meta-GGAs, and HSE06 is a screened hybrid. A quadrupole coupling, as NMR sees it, is C_Q = eQV_zz/h, where V_zz is the largest principal value in size of the electric field gradient at the nucleus, with the atoms at rest and no spin. η is that tensor's asymmetry, from 0 to 1, and near 1 the sign of C_Q means little. Q is 2.85783 for ²H, −25.58 for ¹⁷O, 772 for ¹¹⁵In, 107 for ⁷¹Ga and 122 for ⁶⁷Zn, in mb (Pyykkö, Mol. Phys. 116, 1328, 2018), the last good to 8%. The cores are frozen, so their polarisation is left out. Semicore r²SCAN frees the s and p shells under the metals' d shells, with their _sv_GW potentials at 520 eV. In, Ga and Zn count as bonded to O within 2.65, 2.35 and 2.5 Å, and to H within 2.45, 2.2 and 2.25, and H to O within 1.3.", "film's_making": "The film is modelled by 8 cubic, periodic and stoichiometric cells of 168 atoms, with no surface and no hydrogen of their own. A learned potential cooled each from a melt, at 3 K/ps from 1,900 to 700 K, at no pressure. r²SCAN relaxed the cells to zero pressure, though a cube keeps a shear stress of about 1 GPa, and aged them: it put a vacancy (neutral, and +2) or a proton at each O, or a hydride beside each metal atom, relaxed, undid that and relaxed again, and kept any form that was over 0.04 eV lower with no O–O or metal–metal bond. A wider search can still find lower ones. A sputtered or ALD film isn't made so, and its structure may differ.", "known_errors": "Against PySCF's r²SCAN with all electrons in 11 small molecules, the gradients at In, Ga and Zn were on average 10 to 12% too small with the usual potentials, and 2 to 4% with semicore ones, which free the next s and p shells. With either they were about 4% too small at O, and 3% too large at H. In four cells of amorphous InGaZnO₄, semicore potentials raised In's by 10%, Ga's by 9% and Zn's by 4%. No value here is corrected for that. In five defects' cells with the usual potentials, a cutoff of 600 eV or four k-points moved an element's in r²SCAN by under 1% on average. No larger cell was tried, and no second code has repeated a film.", "lab_check": "Against seven measured couplings of Zn, Ga and O in crystalline oxides and hydroxides, r²SCAN's median miss was 20%, which misses our bar of 15%, LAK's 20% and HSE06's 18%. r²SCAN's were 20 to 26% too small at three Ga, 43% at the one Zn, and up to 17% too large at three O. With semicore potentials, which we tried afterwards, its median miss was 18%. We found none at In or H, or in a film.", "series": "Quadrupole couplings: perfect cells of amorphous InGaZnO₄ (cooled at 3 K/ps)", "cell": {"name": "cell 6", "atoms": "In24 Ga24 Zn24 O96", "side_Å": 12.9, "film's_density_g/cm³": 5.88}, "¹¹⁵In": {"columns": "the atom (and its neighbours), its shortest and longest bonds in Å, C_Q in MHz in r²SCAN, LAK, HSE06 and semicore r²SCAN, and η in r²SCAN", "rows": ["0 (5 O) 2.04 2.26 102 102 107 111 0.84", "1 (6 O) 2.12 2.24 87 85 92 99 0.92", "2 (6 O) 2.07 2.27 94 94 101 -104 0.94", "3 (5 O) 2.05 2.37 -259 -257 -273 -280 0.70", "4 (5 O) 2.06 2.27 -229 -227 -244 -249 0.36", "5 (5 O) 2.08 2.23 -248 -245 -264 -277 0.57", "6 (6 O) 2.10 2.55 -249 -248 -264 265 1.00", "7 (5 O) 2.10 2.18 317 313 336 354 0.11", "8 (6 O) 2.09 2.47 -150 -149 -154 -152 0.09", "9 (6 O) 2.12 2.30 -118 -117 -125 -132 0.30", "10 (6 O) 2.07 2.30 237 234 250 263 0.61", "11 (5 O) 2.10 2.25 -229 -227 -243 -250 0.77", "12 (6 O) 2.09 2.33 219 217 230 227 0.51", "13 (6 O) 2.07 2.35 -241 -239 -253 -256 0.27", "14 (5 O) 2.04 2.52 -261 -258 -277 -286 0.54", "15 (7 O) 2.17 2.52 -191 -189 -202 -210 0.72", "16 (5 O) 2.10 2.20 163 161 171 192 0.69", "17 (5 O) 2.03 2.28 59 58 61 75 0.54", "18 (6 O) 2.06 2.39 238 237 249 250 0.69", "19 (5 O) 2.05 2.36 200 198 210 212 0.51", "20 (5 O) 2.09 2.21 -244 -243 -258 -276 0.34", "21 (5 O) 2.09 2.20 296 292 311 334 0.32", "22 (6 O) 2.07 2.23 119 117 127 127 0.78", "23 (5 O) 2.02 2.20 85 84 90 -99 0.90"], "mean_size_of_C_Q_MHz": {"all": {"r²SCAN": 193, "LAK": 191, "HSE06": 204, "semicore r²SCAN": 212}, "the 13 with 5 O": {"r²SCAN": 207, "LAK": 205, "HSE06": 219, "semicore r²SCAN": 231}, "the 10 with 6 O": {"r²SCAN": 175, "LAK": 174, "HSE06": 184, "semicore r²SCAN": 187}}}, "⁷¹Ga": {"columns": "the atom (and its neighbours), its shortest and longest bonds in Å, C_Q in MHz in r²SCAN, LAK, HSE06 and semicore r²SCAN, and η in r²SCAN", "rows": ["24 (5 O) 1.88 2.04 13.1 13.2 13.5 -14.5 0.93", "25 (4 O) 1.80 1.88 18.2 18.1 18.8 19.5 0.18", "26 (5 O) 1.85 2.03 -17.2 -17.3 -17.9 -18.3 0.64", "27 (4 O) 1.82 1.88 10.6 10.5 11.1 11.4 0.94", "28 (5 O) 1.87 2.14 -17.3 -17.4 -18.0 -19.0 0.45", "29 (4 O) 1.82 1.86 7.1 7.1 7.3 7.9 0.92", "30 (4 O) 1.80 1.92 -22.9 -23.0 -24.1 -25.3 0.65", "31 (4 O) 1.81 1.88 16.6 16.4 17.1 18.0 0.69", "32 (6 O) 1.92 2.13 13.5 13.8 13.9 14.3 0.52", "33 (4 O) 1.81 1.88 -11.8 -11.7 -12.2 -12.5 0.67", "34 (4 O) 1.84 1.92 11.5 11.6 12.2 12.9 0.63", "35 (4 O) 1.84 1.87 10.9 10.9 11.4 12.2 0.69", "36 (4 O) 1.82 1.86 -8.3 -8.2 -8.8 -9.1 0.59", "37 (5 O) 1.85 2.03 -16.1 -16.3 -16.8 -17.3 0.98", "38 (4 O) 1.81 1.96 -25.9 -26.0 -27.3 -28.9 0.46", "39 (4 O) 1.80 2.00 24.0 24.4 24.8 25.3 0.71", "40 (4 O) 1.82 1.95 24.7 24.8 25.7 27.1 0.34", "41 (4 O) 1.81 1.88 -15.3 -15.3 -16.0 -16.6 0.62", "42 (4 O) 1.80 1.89 21.6 21.6 22.2 24.0 0.53", "43 (4 O) 1.81 1.93 -22.6 -22.7 -23.4 -24.2 0.76", "44 (5 O) 1.86 2.00 -6.7 -6.7 -7.0 -7.5 0.44", "45 (4 O) 1.82 1.88 22.0 22.2 22.9 24.8 0.41", "46 (4 O) 1.83 1.89 12.6 12.5 13.1 14.3 0.39", "47 (4 O) 1.82 1.86 -8.2 -8.2 -8.5 9.3 0.98"], "mean_size_of_C_Q_MHz": {"all": {"r²SCAN": 15.8, "LAK": 15.8, "HSE06": 16.4, "semicore r²SCAN": 17.3}, "the 18 with 4 O": {"r²SCAN": 16.4, "LAK": 16.4, "HSE06": 17.1, "semicore r²SCAN": 18.0}, "the 5 with 5 O": {"r²SCAN": 14.1, "LAK": 14.2, "HSE06": 14.6, "semicore r²SCAN": 15.3}}}, "⁶⁷Zn": {"columns": "the atom (and its neighbours), its shortest and longest bonds in Å, C_Q in MHz in r²SCAN, LAK, HSE06 and semicore r²SCAN, and η in r²SCAN", "rows": ["48 (4 O) 1.89 2.01 16.9 17.3 17.2 17.5 0.92", "49 (4 O) 1.93 2.01 12.7 13.1 13.2 13.7 0.57", "50 (5 O) 2.00 2.24 -11.4 -11.7 -11.6 -11.7 0.36", "51 (4 O) 1.96 2.03 8.1 8.5 8.4 8.1 0.51", "52 (3 O) 1.88 1.95 53.6 54.6 54.0 55.4 0.19", "53 (4 O) 1.92 2.16 -26.9 -27.4 -28.1 -28.1 0.47", "54 (5 O) 1.96 2.23 -14.6 -14.9 -15.0 -15.7 0.41", "55 (4 O) 1.92 2.07 21.8 22.1 22.1 21.9 0.54", "56 (4 O) 1.91 2.00 -16.6 -16.7 -17.4 -17.0 0.26", "57 (4 O) 1.95 2.13 -18.6 -18.9 -19.4 -19.6 0.58", "58 (4 O) 1.92 2.05 36.0 36.7 36.0 38.2 0.40", "59 (4 O) 1.94 2.09 -12.1 -12.3 -12.5 -13.2 0.90", "60 (4 O) 1.89 2.11 -27.2 -27.5 -28.2 -28.3 0.98", "61 (5 O) 1.95 2.17 17.6 -17.9 -18.2 19.2 1.00", "62 (5 O) 1.96 2.25 11.3 11.6 11.4 12.0 0.77", "63 (4 O) 1.91 2.07 -23.9 -24.3 -25.2 -25.3 0.46", "64 (5 O) 1.92 2.17 -14.2 -14.4 -14.6 -14.9 0.92", "65 (5 O) 1.97 2.21 12.1 12.4 12.2 12.4 0.72", "66 (4 O) 1.85 2.14 33.5 34.2 34.1 33.4 0.32", "67 (4 O) 1.87 2.06 20.4 20.8 20.9 21.5 0.60", "68 (4 O) 1.92 2.04 16.9 17.2 17.3 16.7 0.12", "69 (5 O) 1.91 2.43 -33.0 -33.4 -34.5 -34.0 0.60", "70 (4 O) 1.96 2.12 -19.8 -20.1 -20.7 -21.4 0.25", "71 (4 O) 1.90 2.11 25.3 25.6 25.9 26.0 0.72"], "mean_size_of_C_Q_MHz": {"all": {"r²SCAN": 21.0, "LAK": 21.4, "HSE06": 21.6, "semicore r²SCAN": 21.9}, "the 16 with 4 O": {"r²SCAN": 21.0, "LAK": 21.4, "HSE06": 21.7, "semicore r²SCAN": 21.8}, "the 7 with 5 O": {"r²SCAN": 16.3, "LAK": 16.6, "HSE06": 16.8, "semicore r²SCAN": 17.1}}}, "¹⁷O": {"columns": "the atom (and its neighbours), its shortest and longest bonds in Å, C_Q in MHz in r²SCAN, LAK, HSE06 and semicore r²SCAN, and η in r²SCAN", "rows": ["72 (InGaZn2) 1.92 2.23 3.01 2.81 3.16 3.01 0.40", "73 (In3) 2.08 2.13 4.53 4.11 4.86 4.53 0.89", "74 (InGaZn2) 1.87 2.37 2.91 2.80 3.00 2.90 0.43", "75 (InGa2) 1.87 2.21 2.87 2.74 2.95 2.88 0.38", "76 (InZn3) 1.85 2.13 2.65 2.60 2.69 2.64 0.90", "77 (In2GaZn) 1.88 2.25 -2.45 -2.34 -2.56 -2.46 0.80", "78 (InZn3) 1.91 2.17 1.62 1.42 1.73 1.63 0.67", "79 (GaZn2) 1.81 2.04 -5.79 -5.42 -6.02 -5.80 0.80", "80 (In2GaZn) 1.83 2.33 -2.66 -2.51 -2.79 -2.67 0.50", "81 (In2Ga) 1.81 2.20 5.47 5.05 5.74 5.47 0.15", "82 (In3Ga) 1.99 2.23 2.55 2.51 2.61 2.55 0.56", "83 (InGaZn) 1.84 2.20 -2.97 -2.78 -3.13 -2.98 0.95", "84 (Ga2Zn) 1.85 1.96 4.82 4.52 4.96 4.82 0.77", "85 (Ga2Zn2) 1.88 2.09 1.76 1.72 1.79 1.78 0.78", "86 (In3Ga) 2.03 2.21 2.06 1.91 2.15 2.06 0.50", "87 (InGa2Zn) 1.92 2.28 2.71 2.63 2.74 2.70 0.12", "88 (In2Zn2) 2.02 2.12 2.97 2.70 3.18 2.98 0.41", "89 (Ga2Zn) 1.86 1.96 5.76 5.38 5.96 5.77 0.54", "90 (In3Ga) 1.80 2.52 -2.27 -2.13 -2.40 -2.30 0.94", "91 (InGaZn) 1.88 2.05 5.92 5.51 6.16 5.93 0.40", "92 (In2Zn) 1.87 2.10 3.54 3.22 3.77 3.55 0.32", "93 (InGaZn) 1.82 2.07 4.71 4.29 4.95 4.72 0.21", "94 (In2Zn2) 1.96 2.20 3.52 3.31 3.65 3.51 0.62", "95 (In2GaZn) 1.96 2.47 5.61 5.22 5.87 5.62 0.50", "96 (In2Ga2) 1.83 2.39 -3.28 -3.14 -3.37 -3.28 0.44", "97 (InGaZn) 1.83 2.15 4.41 4.09 4.64 4.41 0.16", "98 (Ga2Zn2) 1.88 2.17 3.37 3.11 3.51 3.37 0.83", "99 (InGaZn2) 1.86 2.18 -3.44 -3.29 -3.60 -3.44 0.94", "100 (In2Ga) 1.81 2.10 5.94 5.55 6.17 5.94 0.18", "101 (In3Ga) 1.96 2.26 3.54 3.43 3.60 3.52 0.37", "102 (InGaZn2) 1.80 2.16 -2.28 -2.19 -2.40 -2.29 0.73", "103 (InGa2) 1.86 2.16 5.62 5.29 5.79 5.62 0.19", "104 (In3) 2.06 2.13 4.56 4.19 4.82 4.56 0.51", "105 (In2Zn2) 1.88 2.43 4.19 3.97 4.38 4.18 0.31", "106 (In2Ga) 1.83 2.07 5.45 4.91 5.75 5.45 0.28", "107 (Ga2Zn) 1.84 1.93 5.17 4.76 5.37 5.17 0.65", "108 (In2Ga2) 1.88 2.35 2.58 2.46 2.67 2.59 0.48", "109 (In2GaZn) 1.92 2.52 -2.39 -2.35 -2.44 -2.41 0.23", "110 (In2GaZn) 1.92 2.18 1.79 1.63 1.92 1.78 0.51", "111 (In3Ga) 2.04 2.36 1.33 1.25 1.42 1.31 0.66", "112 (In3Zn) 2.01 2.23 2.52 2.43 2.54 2.51 0.31", "113 (InGa2) 1.84 2.16 5.87 5.56 6.06 5.88 0.55", "114 (InGaZn) 1.80 2.12 4.72 4.37 4.93 4.72 0.60", "115 (InGaZn) 1.84 2.20 5.33 4.89 5.57 5.35 0.22", "116 (InGa2) 1.84 2.05 5.48 5.08 5.74 5.48 0.28", "117 (InGaZn2) 1.85 2.25 2.57 2.36 2.64 2.57 0.40", "118 (InGaZn) 1.83 2.14 4.11 3.87 4.27 4.10 0.40", "119 (Ga2Zn2) 1.84 2.14 -1.88 -1.85 -1.97 -1.90 0.94", "120 (In2Ga) 1.93 2.20 3.82 3.53 4.05 3.83 0.66", "121 (InGa2) 1.83 2.13 4.79 4.48 5.00 4.81 0.83", "122 (InGa2) 1.86 2.15 4.00 3.73 4.17 4.01 0.71", "123 (In2Ga) 1.81 2.17 4.01 3.77 4.24 4.02 0.14", "124 (InGa2Zn) 1.89 2.17 2.99 2.79 3.16 2.99 0.47", "125 (In2Zn) 1.94 2.11 5.46 5.13 5.70 5.44 0.58", "126 (InGaZn2) 1.85 2.23 -2.26 -2.19 -2.40 -2.27 0.80", "127 (InGaZn) 1.82 2.15 3.41 3.22 3.55 3.41 0.41", "128 (In2GaZn) 1.97 2.12 -1.86 -1.70 -1.97 -1.83 0.40", "129 (InGaZn2) 1.87 2.24 -2.74 -2.57 -2.89 -2.74 0.67", "130 (Ga3) 1.82 2.01 4.78 4.47 4.96 4.79 0.72", "131 (InZn3) 1.96 2.21 3.49 3.30 3.62 3.49 0.42", "132 (Ga2Zn) 1.84 2.13 -5.32 -5.04 -5.53 -5.34 0.93", "133 (InGaZn) 1.85 2.10 5.12 4.86 5.27 5.11 0.33", "134 (InGaZn) 1.82 2.20 -2.67 -2.54 -2.77 -2.67 0.51", "135 (InZn3) 1.97 2.08 -2.58 -2.48 -2.69 -2.57 0.63", "136 (In2GaZn) 1.85 2.30 1.85 1.76 1.91 1.86 0.54", "137 (InGa2) 1.82 2.13 5.96 5.51 6.21 5.98 0.11", "138 (In2GaZn) 1.90 2.15 -2.07 -1.94 -2.15 -2.05 0.40", "139 (Ga2Zn) 1.86 1.93 5.22 4.90 5.40 5.23 0.15", "140 (In2Ga2) 1.92 2.37 -2.16 -2.07 -2.24 -2.16 0.26", "141 (In2Ga) 1.91 2.15 3.96 3.62 4.14 3.97 0.69", "142 (InGaZn2) 1.87 2.18 -2.23 -2.12 -2.37 -2.22 0.72", "143 (In3Zn) 2.06 2.55 1.75 1.61 1.91 1.75 0.38", "144 (InGaZn) 1.83 2.15 5.41 5.01 5.62 5.41 0.58", "145 (In3Zn) 1.96 2.50 -2.62 -2.41 -2.82 -2.60 0.73", "146 (In2Ga) 1.86 2.31 -2.93 -2.80 -3.02 -2.92 0.85", "147 (InGaZn2) 1.88 2.20 1.56 1.50 1.62 1.58 0.85", "148 (InGaZn) 1.82 2.07 5.84 5.40 6.05 5.84 0.38", "149 (Ga2Zn) 1.85 2.04 4.60 4.22 4.82 4.62 0.10", "150 (InGa2) 1.83 2.31 -4.15 -3.88 -4.33 -4.17 0.91", "151 (InGaZn2) 1.85 2.17 4.47 4.28 4.59 4.48 0.38", "152 (GaZn3) 1.87 2.05 -2.87 -2.76 -2.94 -2.86 0.77", "153 (In2Zn) 1.96 2.16 5.20 4.79 5.47 5.19 0.27", "154 (InGaZn) 1.84 2.16 5.40 5.07 5.60 5.40 0.81", "155 (InZn3) 1.89 2.21 -1.66 -1.59 -1.76 -1.65 0.46", "156 (Ga2Zn) 1.81 2.01 5.20 4.86 5.39 5.20 0.36", "157 (Ga2Zn) 1.80 2.00 5.39 5.10 5.54 5.40 0.68", "158 (In2Zn2) 1.92 2.21 2.35 2.24 2.39 2.34 0.16", "159 (GaZn2) 1.90 1.96 4.76 4.54 4.85 4.76 0.45", "160 (In2GaZn) 1.86 2.30 -3.10 -2.96 -3.21 -3.10 0.70", "161 (InZn3) 1.95 2.12 1.76 1.71 1.83 1.73 0.89", "162 (In2Ga) 1.90 2.14 3.72 3.40 3.92 3.72 0.60", "163 (In2Zn) 1.93 2.09 3.89 3.50 4.19 3.89 0.26", "164 (GaZn3) 1.82 2.11 -2.42 2.27 -2.56 -2.43 0.95", "165 (In4) 2.10 2.27 0.94 0.86 1.02 0.94 0.51", "166 (InGaZn) 1.81 2.03 4.89 4.47 5.14 4.89 0.61", "167 (In2Ga2) 1.89 2.25 -2.40 -2.27 -2.49 -2.41 0.88"], "mean_size_of_C_Q_MHz": {"all": {"r²SCAN": 3.63, "LAK": 3.4, "HSE06": 3.79, "semicore r²SCAN": 3.64}, "the 47 with 3 metals": {"r²SCAN": 4.74, "LAK": 4.41, "HSE06": 4.95, "semicore r²SCAN": 4.75}, "the 49 with 4 metals": {"r²SCAN": 2.57, "LAK": 2.44, "HSE06": 2.68, "semicore r²SCAN": 2.57}}}, "run_times": ["r²SCAN ground state, with core levels and field gradients, in VASP (168 atoms): 799 s on 16 vCPUs (AMD EPYC).", "LAK ground state, with core levels and field gradients, in VASP (168 atoms): 1,612 s on 16 vCPUs (AMD EPYC).", "HSE06 ground state, with core levels and field gradients, in VASP (168 atoms): 3,144 s on 16 vCPUs (Intel Xeon).", "semicore r²SCAN ground state, with core levels and field gradients, in VASP (168 atoms): 2,485 s on 16 vCPUs (AMD EPYC)."]}